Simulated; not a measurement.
{"material": "amorphous SiO₂/largely crystalline HfO₂ with an oxide layer of 75% Dy and 25% Gd", "family": "dipole layers between amorphous silica and largely crystalline hafnia", "design": {"dopant": "Gd", "codopant": "Dy", "share": 75}, "added_cations_1e14_per_cm2": {"Dy": 5.44, "Gd": 1.81}, "method": "Learned potentials made this structure. NEP89 quenched the two films, and PET-MAD relaxed them, and then, with every mass set to 25 u, melted the middle of the stack at 5000 K, held it at 3200 K for 4.5 ps, cooled it to 1400 K in 9 ps and then to 100 K, and relaxed it. r²SCAN in VASP at 420 eV (PAW, Γ point, dipole correction) then relaxed it for up to 12 steps, towards 0.12 eV/Å. Atoms tagged 0 stayed where the potentials put them, and those tagged 2 moved as one body. A threshold shift is the vacuum step of a blank, which is the same stack with a layer of HfO₂, less this stack's. The learned potential is poor for open 4f shells, so it melted Y in place of Dy, and only the DFT relaxation tells the two apart. There Dy is trivalent, with its 4f electrons held in the core, so their levels are left out of the gap. The learned potential is poor for open 4f shells, so it melted Y in place of Gd, and only the DFT relaxation tells the two apart. There Gd is trivalent, with its 4f electrons held in the core, so their levels are left out of the gap. Our DFT code has no PAW file of Eu, Gd or Yb with 4f in the core, so VASP calculated these cells. The undoped ones are our DFT code's.", "check_against_measurements": "This method missed its check: for six elements, differences between mean shifts were 0.32 V off, where 0.25 was allowed and predicting no change gives 0.44. That supports a large change's direction, and not its size. The other quantities are unchecked. Measured with Dy alone, in other stacks: about −0.25 V from a 1 nm cap, of which an unknown share reached the interface (Van Elshocht et al., Journal of Vacuum Science and Technology B 27, 209, 2009). Measured with Gd alone, in other stacks: about −0.35 V from a cap of unknown dose, though +0.11 V without the gate's silicon overlayer (Caraveo-Frescas et al., Applied Physics Letters, 2012).", "limits": "There is no silicon channel, gate metal or fixed charge, and the layer was put at the interface by hand. The potentials have no explicit long-range electrostatics. PET-MAD's energies favour large dipoles more than r²SCAN's do, so it probably exaggerates differences between layers. The slab's free faces can set its gap. The melt's height is fixed by an assumed volume for each oxide, which the added thickness mostly repeats.", "note": "This is one small glass. Its step scatters from glass to glass by 0.6 to 1.2 V, depending on the layer, so only the mean of many is a prediction. A state's shares are of its weight inside VASP's PAW spheres, and another division would give other shares.", "caution": "Some of these results are doubtful; see the notes after them.", "zero_of_the_shifts": "The blank only adds HfO₂ to HfO₂, which should shift nothing, yet its vacuum step lies 0.26 ± 0.05 V from that of the stack with no layer, for an unknown cause. So the zero of these shifts is unsure by about that much, and those from the blank were mostly more negative than the measured ones.", "threshold_shift_of_all_cells_V": {"mean": -0.451, "standard_error": 0.075, "cells": 128, "mean_from_the_stack_with_no_layer": -0.186}, "r2SCAN": {"vacuum_step_hafnia_less_silica_eV": -2.295, "slab_gap_eV": 3.167, "highest_filled_state_shares": {"Si": 0.01, "O": 0.97, "Hf": 0.0, "Dy": 0.02, "Gd": 0.0}, "lowest_empty_state_shares": {"Si": 0.0, "O": 0.16, "Hf": 0.84, "Dy": 0.0, "Gd": 0.0}, "threshold_shift_V": 0.755, "largest_force_left_eV_per_angstrom": 0.194, "dopants": {"Dy": {"effective_coordination_number": 5.48, "oxygen_bond_angstrom": 2.253, "share_of_its_oxygens_on_Si": 0.57, "share_of_its_oxygens_on_Hf": 0.6}, "Gd": {"effective_coordination_number": 5.58, "oxygen_bond_angstrom": 2.322, "share_of_its_oxygens_on_Si": 0.67, "share_of_its_oxygens_on_Hf": 0.42}}, "Si_O_Si_bridges": 39, "oxygens_on_one_Si": 18, "O_O_bonds": 0}, "structure_from_the_learned_potentials": {"cell_angstrom": [10.5, 10.5, 30.0], "elements": "Si O Si O O O O Si Si Si O Si Si O O O O O Si O O O Si Si O O Si O O Si Si O Si O O O O O Si O O Si O O O O O Si Si O O O O Si Si O O O O O O Si Si O O O O Si O Si O O O Hf Hf O Hf Hf O Hf Hf O O O O O O O O O Hf Hf Hf O O O O O O O Hf Hf Hf Hf O O O O Hf O O O Hf O O Hf O O O O O Hf O O O O O Hf O O O O Hf O Hf Hf Hf Hf O O O O O Hf Dy Dy Dy Dy O Gd O O O O Gd O O O Dy O O O O Dy", "tags": "11111001000011011001110101010110000100111000010100101100000111001011101122211121121121111122211112121112121211111212221211212212111211111211122111111111111111111111", "positions_angstrom": [[6.047, 6.202, 9.786], [10.06, 2.472, 11.015], [0.543, 1.118, 14.252], [0.592, 5.984, 16.247], [7.272, 0.377, 10.209], [4.228, 0.771, 6.321], [3.615, 0.023, 8.676], [0.108, 6.397, 10.476], [8.544, 1.323, 6.437], [1.654, 8.799, 6.942], [7.317, 7.693, 6.419], [6.32, 3.353, 6.474], [9.913, 7.355, 13.228], [7.908, 3.505, 9.829], [10.498, 6.438, 8.863], [6.64, 6.232, 11.309], [10.079, 7.486, 11.592], [3.289, 8.769, 6.772], [4.272, 9.977, 7.291], [5.032, 0.081, 11.777], [0.384, 0.658, 12.676], [9.335, 5.859, 13.584], [1.027, 1.058, 6.153], [6.316, 3.298, 9.446], [3.034, 5.487, 8.338], [5.688, 2.354, 10.6], [7.544, 6.204, 7.061], [0.897, 7.349, 13.964], [8.376, 9.32, 8.302], [7.398, 2.742, 13.572], [9.004, 3.681, 10.996], [3.107, 3.1, 7.448], [0.102, 6.146, 7.283], [7.594, 2.522, 5.889], [7.888, 10.376, 6.022], [5.541, 4.682, 9.444], [9.104, 5.886, 6.754], [1.35, 9.315, 8.483], [1.13, 7.383, 15.578], [9.783, 0.024, 10.228], [3.855, 8.71, 13.471], [2.081, 4.222, 7.983], [1.308, 1.248, 7.758], [0.946, 4.78, 6.975], [2.177, 1.953, 5.374], [0.457, 3.563, 17.244], [8.712, 1.345, 8.082], [6.234, 0.995, 11.294], [7.343, 9.203, 7.022], [6.665, 4.953, 6.481], [6.184, 3.744, 14.046], [1.139, 9.95, 5.894], [4.5, 9.839, 15.747], [2.71, 5.25, 10.002], [8.544, 0.18, 9.206], [5.803, 9.532, 7.413], [6.145, 2.661, 7.952], [0.892, 7.412, 6.633], [7.179, 6.339, 8.64], [8.186, 3.703, 12.451], [1.701, 3.965, 9.571], [0.228, 1.006, 11.1], [2.012, 0.276, 8.87], [4.918, 3.121, 5.636], [0.531, 2.72, 14.477], [10.025, 1.533, 5.792], [1.684, 0.82, 10.368], [5.254, 0.559, 16.583], [9.822, 5.046, 10.908], [3.613, 2.255, 6.147], [4.894, 7.312, 9.799], [6.61, 7.975, 15.723], [2.065, 9.61, 22.777], [9.071, 7.939, 23.907], [0.332, 5.502, 22.298], [0.372, 6.224, 20.242], [9.095, 2.576, 21.697], [4.64, 7.7, 15.099], [9.08, 4.513, 22.804], [4.009, 5.562, 18.263], [5.526, 7.972, 20.238], [7.322, 6.694, 24.035], [6.021, 4.82, 18.243], [7.306, 3.647, 21.16], [5.569, 1.547, 23.481], [2.158, 1.782, 19.685], [7.41, 1.121, 21.527], [5.288, 7.265, 18.394], [0.213, 0.985, 21.377], [5.496, 1.822, 19.789], [3.812, 0.212, 23.314], [7.313, 0.211, 23.325], [5.568, 7.948, 23.9], [2.178, 9.682, 18.94], [3.822, 3.606, 21.296], [3.907, 0.908, 17.612], [2.204, 6.836, 18.36], [3.824, 9.134, 24.617], [5.476, 9.748, 19.199], [9.072, 1.543, 23.497], [0.446, 0.237, 19.407], [2.318, 2.669, 17.827], [3.917, 0.299, 19.684], [3.832, 5.506, 22.297], [3.908, 6.215, 20.311], [2.07, 1.547, 23.479], [7.496, 8.779, 20.36], [2.06, 7.04, 22.1], [6.856, 6.627, 17.166], [3.784, 1.1, 21.546], [7.517, 5.201, 15.879], [3.725, 8.872, 20.692], [2.093, 2.656, 21.708], [5.582, 4.52, 22.794], [9.118, 5.234, 18.52], [0.311, 0.209, 23.324], [5.562, 7.039, 22.094], [3.821, 6.692, 24.038], [4.869, 5.935, 16.304], [0.317, 9.129, 24.625], [3.956, 3.686, 17.114], [7.691, 4.024, 19.122], [7.311, 9.132, 24.626], [9.894, 0.452, 15.234], [2.081, 4.517, 22.796], [0.322, 6.688, 24.044], [7.369, 6.082, 20.298], [7.336, 5.504, 22.297], [0.34, 3.586, 21.286], [7.373, 2.883, 17.439], [2.696, 7.728, 15.844], [5.57, 9.612, 22.765], [5.923, 3.748, 16.209], [0.125, 8.794, 20.074], [0.639, 5.383, 18.283], [8.917, 7.48, 19.928], [5.545, 2.578, 21.682], [2.068, 7.942, 23.906], [2.044, 0.549, 14.69], [1.028, 1.059, 17.502], [8.916, 2.378, 19.579], [9.074, 7.036, 22.099], [9.065, 9.606, 22.78], [2.035, 7.821, 20.119], [7.295, 0.405, 19.344], [9.376, 1.846, 16.919], [2.236, 9.879, 16.612], [4.142, 7.18, 11.786], [1.733, 6.451, 10.665], [8.675, 9.174, 16.007], [5.281, 1.811, 15.544], [6.763, 0.185, 17.034], [9.273, 0.055, 18.269], [8.398, 7.733, 17.895], [9.858, 4.415, 15.072], [3.703, 5.133, 11.228], [8.917, 8.363, 13.972], [6.977, 1.405, 12.76], [4.059, 0.278, 13.66], [8.338, 2.662, 14.885], [2.282, 4.371, 18.9], [0.373, 8.61, 16.317], [5.12, 6.503, 13.641], [7.073, 5.732, 13.302]]}, "structure_after_r2SCAN": {"cell_angstrom": [10.5, 10.5, 30.0], "elements": "Si O Si O O O O Si Si Si O Si Si O O O O O Si O O O Si Si O O Si O O Si Si O Si O O O O O Si O O Si O O O O O Si Si O O O O Si Si O O O O O O Si Si O O O O Si O Si O O O Hf Hf O Hf Hf O Hf Hf O O O O O O O O O Hf Hf Hf O O O O O O O Hf Hf Hf Hf O O O O Hf O O O Hf O O Hf O O O O O Hf O O O O O Hf O O O O Hf O Hf Hf Hf Hf O O O O O Hf Dy Dy Dy Dy O Gd O O O O Gd O O O Dy O O O O Dy", "tags": "11111001000011011001110101010110000100111000010100101100000111001011101122211121121121111122211112121112121211111212221211212212111211111211122111111111111111111111", "positions_angstrom": [[6.187, 6.154, 9.9], [10.067, 2.434, 11.016], [0.538, 1.085, 14.114], [0.564, 5.84, 16.002], [7.248, 0.351, 10.152], [4.228, 0.771, 6.321], [3.615, 0.023, 8.676], [0.093, 6.372, 10.449], [8.544, 1.323, 6.437], [1.654, 8.799, 6.942], [7.317, 7.693, 6.419], [6.32, 3.353, 6.474], [9.811, 7.432, 13.057], [7.908, 3.454, 9.869], [10.498, 6.438, 8.863], [7.082, 5.952, 11.226], [10.029, 7.524, 11.44], [3.289, 8.769, 6.772], [4.272, 9.977, 7.291], [4.963, 0.03, 11.644], [0.391, 0.514, 12.595], [9.091, 6.029, 13.486], [1.027, 1.058, 6.153], [6.314, 3.294, 9.446], [3.034, 5.487, 8.338], [5.651, 2.333, 10.565], [7.544, 6.204, 7.061], [0.824, 7.225, 13.742], [8.376, 9.32, 8.302], [7.358, 2.627, 13.467], [9.027, 3.661, 11.008], [3.107, 3.1, 7.448], [0.102, 6.146, 7.283], [7.594, 2.522, 5.889], [7.888, 10.376, 6.022], [5.562, 4.691, 9.475], [9.104, 5.886, 6.754], [1.35, 9.315, 8.483], [1.094, 7.243, 15.348], [9.793, -0.0, 10.193], [3.669, 8.77, 13.376], [2.081, 4.222, 7.983], [1.308, 1.248, 7.758], [0.946, 4.78, 6.975], [2.177, 1.953, 5.374], [0.631, 3.376, 16.969], [8.712, 1.345, 8.082], [6.179, 0.94, 11.195], [7.343, 9.203, 7.022], [6.665, 4.953, 6.481], [6.09, 3.599, 13.86], [1.139, 9.95, 5.894], [4.489, 9.645, 15.591], [2.719, 5.195, 9.996], [8.544, 0.18, 9.206], [5.803, 9.532, 7.413], [6.145, 2.661, 7.952], [0.892, 7.412, 6.633], [7.179, 6.339, 8.64], [8.298, 3.632, 12.524], [1.714, 3.929, 9.567], [0.231, 0.974, 11.06], [2.012, 0.276, 8.87], [4.918, 3.121, 5.636], [0.389, 2.682, 14.214], [10.025, 1.533, 5.792], [1.701, 0.82, 10.361], [5.275, 0.351, 16.379], [9.91, 4.989, 10.936], [3.613, 2.255, 6.147], [5.104, 7.324, 10.07], [6.623, 7.755, 15.361], [2.131, 9.41, 22.444], [9.137, 7.739, 23.574], [0.398, 5.302, 21.966], [0.397, 6.02, 19.915], [9.164, 2.39, 21.387], [4.58, 7.619, 14.856], [9.147, 4.313, 22.471], [4.06, 5.395, 17.943], [5.518, 7.821, 19.946], [7.388, 6.494, 23.702], [6.086, 4.677, 17.927], [7.366, 3.443, 20.88], [5.635, 1.346, 23.148], [2.226, 1.603, 19.427], [7.471, 0.936, 21.218], [5.349, 7.106, 18.123], [0.274, 0.786, 21.074], [5.53, 1.648, 19.507], [3.878, 0.011, 22.981], [7.379, 0.01, 22.992], [5.635, 7.747, 23.567], [2.211, 9.492, 18.653], [3.89, 3.414, 20.998], [3.95, 0.763, 17.38], [2.25, 6.646, 18.069], [3.89, 8.933, 24.284], [5.501, 9.59, 18.934], [9.138, 1.343, 23.164], [0.487, 0.059, 19.118], [2.417, 2.505, 17.564], [3.926, 0.112, 19.402], [3.898, 5.305, 21.964], [3.986, 6.037, 19.999], [2.137, 1.347, 23.146], [7.503, 8.591, 20.088], [2.126, 6.84, 21.767], [6.842, 6.474, 16.853], [3.847, 0.914, 21.247], [7.492, 4.992, 15.634], [3.732, 8.69, 20.397], [2.166, 2.468, 21.398], [5.648, 4.319, 22.461], [9.199, 4.863, 18.071], [0.377, 0.009, 22.991], [5.628, 6.839, 21.762], [3.887, 6.492, 23.705], [4.835, 5.863, 16.029], [0.383, 8.929, 24.292], [4.054, 3.509, 16.838], [7.728, 3.86, 18.858], [7.377, 8.932, 24.292], [9.948, 0.416, 15.136], [2.147, 4.317, 22.462], [0.388, 6.488, 23.711], [7.541, 5.821, 19.974], [7.403, 5.303, 21.964], [0.41, 3.389, 20.989], [7.326, 2.593, 17.315], [2.661, 7.562, 15.595], [5.637, 9.412, 22.432], [6.014, 3.48, 16.009], [0.163, 8.605, 19.77], [0.7, 5.165, 17.98], [8.946, 7.361, 19.652], [5.608, 2.385, 21.377], [2.134, 7.742, 23.572], [2.066, 0.623, 14.582], [1.082, 0.906, 17.309], [9.007, 2.224, 19.307], [9.14, 6.836, 21.766], [9.131, 9.406, 22.446], [2.059, 7.627, 19.794], [7.318, 0.26, 19.051], [9.456, 1.812, 16.769], [2.212, 9.739, 16.332], [3.724, 7.346, 11.639], [1.728, 6.43, 10.631], [8.649, 9.138, 15.824], [5.323, 1.573, 15.307], [6.773, -0.06, 16.8], [9.31, -0.095, 18.019], [8.398, 7.502, 17.651], [9.71, 4.395, 14.77], [3.704, 5.158, 11.219], [9.0, 8.595, 13.756], [6.965, 1.309, 12.639], [4.05, 0.303, 13.525], [8.166, 2.517, 14.864], [2.386, 4.199, 18.611], [0.366, 8.477, 16.107], [4.955, 6.581, 13.275], [6.872, 5.67, 13.247]]}, "notes_on_the_results": {"known_limit": "Where our DFT code holds a lanthanide's 4f shell in the core, it uses pslibrary's PAW files with an added f projector. That projector was set by agreement with VASP, so a repeat in VASP isn't wholly independent. "}, "run_times": ["melt and quench of 2 cells with the learned potential PET-MAD, 64 runs (164 atoms): 3,601 to 6,739 s each on 4 vCPUs (AMD EPYC).", "r²SCAN relaxation in VASP, 128 runs (164 atoms): 1,107 to 6,938 s each on 16 vCPUs (AMD EPYC, Intel Xeon).", "HSE06 single point in VASP, 4 runs (164 atoms): 1,391 to 2,169 s each on 16 vCPUs (AMD EPYC, Intel Xeon)."]}